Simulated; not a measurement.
{"formula": "CaTaGe3", "space_group": "P6_3/mmc", "property": "optical response and colour of a metal", "method": {"name": "r²SCAN", "program": "dft", "known_error": "In our tests on 21 metals, its reflectance near 633 nm missed the measured one by 4 percentage points in the median, but by 19 to 28 in copper, TiN and AuAl₂, and in an earlier test by 38 in VN."}, "notes": ["The spectrum is that of independent particles, without local fields or spin–orbit coupling. The free electrons' damping isn't calculated, but taken as 0.1 eV. The transitions between bands are smeared by 0.1 eV, and their lifetimes, which would smooth peaks and dips, are left out.", "A reflectance is a flat surface's at normal incidence, and the colour is that of its mirror reflection in daylight. They and ε are means over polarisations. The film is free-standing and has that mean ε, and the sunlight is AM1.5G. The sphere is far smaller than the wavelength, and a value for a range is a mean over photon energy.", "The lowest plasmon is taken as the first energy at which ε₁ rises through zero with an ε₂ under 2, or under 5 if that zero is sharp. The strongest peak of energy loss can lie far higher. Over 8 eV ε₁ often grazes zero, so the plasmon can be many eV wide, and another zero could have counted. Its energy hasn't been tested against measurement."], "values": {"unscreened_plasma_energy_of_free_electrons_eV": 3.35, "least_unscreened_plasma_energy_over_polarisations_eV": 2.98, "polarisation_of_plasmon_and_onset": "across c", "lowest_plasmon_eV": 16.08, "interband_onset_eV": null, "reflectance_percent": {"450 nm": 49, "550 nm": 49, "633 nm": 52, "650 nm": 53}, "permittivity_at_633_nm": {"ε1": 4.7, "ε2": 21}, "interband_ε2": {"0.5 eV": 20, "0.75 eV": 29, "1 eV": 30, "1.25 eV": 20, "1.5 eV": 23, "2 eV": 21, "3 eV": 17, "5 eV": 7.6}, "colour_CIELAB": {"L*": 76, "a*": 3, "b*": 1, "C*": 3}, "sunlight_absorbed_by_an_opaque_piece_percent": 48, "daylight_through_a_10_nm_film_percent": 24, "width_of_hyperbolic_range_eV": 0.0, "absorption_of_a_small_sphere_in_water_um2_per_um3": {"400 to 700 nm": 12, "700 to 1350 nm": 4.4}, "mean_interband_ε2_from_800_to_2500_nm": 25}, "structure": {"cell": {"a": 6.293, "c": 5.908}, "sites": [["Ca", "2c", "1/3", "2/3", 0.25], ["Ta", "2a", 0, 0, 0], ["Ge", "6h", 0.8001, 0.6002, 0.25]], "relaxed_in": "r²SCAN", "starting_structure": "a calculated one from the Alexandria database"}, "ground_state": {"method": "r²SCAN", "program": "dft", "energy_above_hull_meV_per_atom": 81, "magnetic_order": "none"}, "notes_on_the_results": {"notes": ["The free electrons' plasma energy is 3.35 eV (3.5 across c and 3.0 along c). The plasmon is given for light polarised across c, where the crystal conducts best. That polarisation's ε₁ first rises through zero at 0.52 eV, but with an ε₂ of 32 that is too damped to count as a plasmon. The lowest zero that is sharp, or has little loss, is the plasmon at 16.08 eV.", "Up to 8 eV, the mean ε₂ of the transitions between bands has local peaks of 34 at 0.9 eV, 26 at 1.7 eV and 18 at 3.9 eV. For light polarised across c, the ε₂ of the transitions between bands is already over 1 at 0.3 eV, the lowest energy that is looked at, so no onset is given. A clear window, in which it stays under 1 just above the plasmon, is looked for only where the plasmon lies under 5 eV.", "At 633 nm, depending on the polarisation, it reflects 55% across c and 48% along c, a contrast of 7 points.", "The absorption of a small sphere of it in water has no strong, clear peak between 0.5 and 5 eV, but rises to 69 μm² per μm³ by 5 eV. The sphere's plasmon needs ε₁ near −3.5 and a small ε₂.", "From 2.85 eV to 3.90 eV, ε₁ is negative for one polarisation and positive for another, and that is the widest of several such stretches. But to count as hyperbolic it has to be larger in size than ε₂ in both, and no such range is 0.05 eV wide. Within that stretch it comes nearest at 3.21 eV, where ε is 5.0 + 14i across c and −5.1 + 14i along c."]}, "run_times": {"this_property": ["r²SCAN single point with independent-particle optics (10 atoms, 392 k-points, 145 bands, k·p interpolation between the k-points): 65 s on 4 vCPUs (AMD EPYC)."]}}